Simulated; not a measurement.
{"step": "NiCl2* → NiCl* + Cl*", "face": "Ni₂Al₃(10-11)", "about": "Part of a network of reactions for the thermal atomic layer deposition of Ni2Al3 on itself. The slab was cut from the crystal at rev-vdW-DF2's lattice (a = 4.023, c = 4.895 Å), and is 8.5 Å thick, with its lowest 56% of atoms held and Al outermost. In rev-vdW-DF2 it had the lowest surface energy of 27 endings of 9 low-index faces that aren't polar, each in its smallest cell, at chemical potentials midway between those of the film's equilibria with its two neighbouring solids. In rev-vdW-DF2's tests of this slab with Cl, CO and an adatom, a finer k-mesh than the energies' moved an energy of adsorption by up to 0.01 eV (0.9%), a wider cell (where the site was the same) by 0.01 eV (0.9%), and more held layers by 0.04 eV (2.9%), where the percentages are of those energies' mean size.", "method": "Plane-wave PAW DFT in our DFT code. rev-vdW-DF2 made the structures and vibrations, from starts that learned potentials proposed, and r²SCAN+rVV10, optB88-vdW and RPBE are single points on those structures. optB88-vdW is close kin to rev-vdW-DF2, so their agreement shows little, and RPBE has no dispersion, so it binds large fragments too weakly. A star marks what is adsorbed. Each fragment is alone in its cell on a clean face, where a film that grows is crowded and rough. Energies are electronic, with no zero-point energy unless they say so. The slab is Al60Ni30, with its lowest 50 atoms held, in a cell of 1.21 nm² by 25 Å, with a dipole correction. Its k-mesh is 2×2 shifted for structures and 3×3 for energies, which are extrapolated from a Gaussian smearing of 0.2 eV. Each energy had a search for lower electronic states. rev-vdW-DF2's also tested for a magnet, and the other methods have spin only where it found one. Wavenumbers are with the slab held still, so by the reduced mass the stretch of a bond to one of its atoms is too low, by up to about half where that atom is much the lighter. Reactants and products are each at their lowest found, and apart, from runs that aren't among those timed here. For a metal complex that any cycle doses, a whole silane, H2, O2, O3 and N2O, that is only among the forms in which it lands from the gas. Free molecules and solids were relaxed in rev-vdW-DF2 too, in cells and meshes of their own, and each method has one cutoff for them and the slab. Atoms count as bonded within 1.22 times the sum of their covalent radii plus 0.1 Å, and hollows of different stacking aren't told apart.", "search": "The learned potential PET-MAD began 18 scans and 40 guesses with the bonds half made, and refined the lowest, which it also tried at 24 other places. Another learned potential climbed from 32 copies of the lowest tops. DFT tried 2 of the lowest paths, and a lower one may exist. Moves between sites and conformers are taken to be faster than the step. One calculator jumped between all these structures, which is the likely cause of any warning on its trajectory's energy.", "known_errors": ["Against 15 barriers of small molecules on Ru, Rh, Ir and NiAl, derived from measurements (three are those of functionals that match molecular beams, one of them RPBE), the mean absolute error was 0.41 eV (46% of the mean size) in rev-vdW-DF2, 0.50 (55%) in r²SCAN+rVV10, 0.35 (39%) in optB88-vdW and 0.16 (18%) in RPBE. On average rev-vdW-DF2 put the 7 from the gas 0.56 eV (77%) too low, the 5 splittings on the surface 0.29 eV (31%) too low and the 3 recombinations 0.28 eV (22%) too high. In rev-vdW-DF2, 29 differences between them of over 0.2 eV (0.87 on average) were 58% off, and 86% had the right sign. So rev-vdW-DF2 missed our pass mark (0.2 eV and 25%, with differences under 50% off and 85% right in sign). RPBE met it. Trends between faces are barely tested. No measured case had a halogen, a precursor or a large ligand, or was on Mo or a silicide.", "In all 26 whole reactions that were checked against tabulated enthalpies (of metal halides, carbonyls and RuO₄), all four methods put the way from the gaseous precursor to the film too far uphill, by a mean 1.6 to 1.9 eV a molecule (47% to 57% of the mean size). Their spread doesn't show this error, and how it's shared among the steps is unknown.", "A random 162 steps were searched again on PET-MAD alone, about three times as hard and from another seed. In rev-vdW-DF2 its top was over 0.1 eV lower (about 14% of a typical barrier) in 24, and that much higher in 11. Only 10 of the lower ones were converged saddles that lead to the products, and those were at most 0.5 eV lower.", "As a test of the program alone, VASP made r²SCAN+rVV10 single points on the same structures for 1099 steps of smaller fragments without spin. Its barriers differed from our DFT code's by a mean 0.004 eV (0.6% of their mean size), and by at most 0.03."], "outcome": "The top is a saddle that was converged on DFT's forces, with a negative curvature along its mode. DFT relaxations from its two sides gave the structures before and after it. Those could stop at 0.05 eV/Å, so either may be a shelf and no true minimum.", "top_above_the_reactants_eV": {"rev-vdW-DF2": 0.12, "r²SCAN+rVV10": 0.2, "optB88-vdW": 0.1, "RPBE": 0.12, "range": "0.10 eV, 74% of their mean size (0.10 eV without RPBE)"}, "top_above_the_free_molecule_eV": {"rev-vdW-DF2": -5.39, "r²SCAN+rVV10": -5.16, "optB88-vdW": -5.45, "RPBE": -4.44, "range": "1.01 eV, 20% of their mean size (0.29 eV without RPBE)", "signs": "agree"}, "reaction_energy_eV": {"rev-vdW-DF2": -0.26, "r²SCAN+rVV10": -0.16, "optB88-vdW": -0.26, "RPBE": -0.29, "range": "0.13 eV, 54% of their mean size (0.10 eV without RPBE)", "signs": "agree"}, "rates": {"about": "By transition-state theory, at kT/h over the highest in free energy of the top and the two sides, with no tunnelling, diffusion or count of equivalent paths. Where two fragments meet, a constant is per site, and is to be multiplied by both coverages. The adsorbate's atoms vibrate harmonically on a rigid slab, with imaginary modes and those under 50 cm⁻¹ raised to that, which understates the entropy of what is loosely bound.", "°C": [200, 300, 400], "forward": {"rev-vdW-DF2_zero_point_change_to_the_top_eV": -0.01, "rev-vdW-DF2_prefactor_over_the_top_at_300_°C_per_s": "2.7e+12", "log10_rate_constant_per_s": {"rev-vdW-DF2": [11.2, 11.5, 11.6], "r²SCAN+rVV10": [10.4, 10.8, 11.0], "optB88-vdW": [11.4, 11.6, 11.7], "RPBE": [11.3, 11.5, 11.6], "range": [1.0, 0.8, 0.7], "range_without_RPBE": [1.0, 0.8, 0.7]}}, "backward": {"rev-vdW-DF2_zero_point_change_to_the_top_eV": -0.01, "rev-vdW-DF2_prefactor_over_the_top_at_300_°C_per_s": "3.5e+12", "log10_rate_constant_per_s": {"rev-vdW-DF2": [8.6, 9.3, 9.8], "r²SCAN+rVV10": [8.7, 9.4, 9.9], "optB88-vdW": [8.8, 9.4, 9.9], "RPBE": [8.3, 9.0, 9.6], "range": [0.5, 0.4, 0.3], "range_without_RPBE": [0.2, 0.1, 0.1]}}, "from_the_gas": {"about": "Of an ideal gas that is trapped at every collision, and then either leaves or takes this step, on 15 sites a nm².", "collisions_per_site_and_s_at_10_Pa": [7100.0, 6400.0, 5900.0], "log10_chance_per_collision": {"rev-vdW-DF2": [0.0, 0.0, 0.0], "r²SCAN+rVV10": [0.0, 0.0, 0.0], "optB88-vdW": [0.0, 0.0, 0.0], "RPBE": [0.0, 0.0, 0.0], "range": [0.0, 0.0, 0.0], "range_without_RPBE": [0.0, 0.0, 0.0]}}}, "in_rev-vdW-DF2": {"apart": {"NiCl2*": "Ni to 4 Al; Cl to 1 Al (×2)", "NiCl*": "Ni to 4 Al; Cl to 1 Al", "Cl*": "Cl to 2 Al"}, "along_the_path": {"before": {"eV_against_the_top_on_the_structures_mesh": -0.13, "parting_Ni1–Cl3_Å": 2.34, "bonded": "Ni to 4 Al; Cl to 1 Al (×2)"}, "top": {"eV_against_the_top_on_the_structures_mesh": 0.0, "parting_Ni1–Cl3_Å": 2.96, "bonded": "Ni to 4 Al; Cl to 1 Al (×2)"}, "after": {"eV_against_the_top_on_the_structures_mesh": -0.24, "parting_Ni1–Cl3_Å": 4.1, "bonded": "Ni to 4 Al; Cl to 1 Al (×2)"}}, "at_the_top": {"bonds_to_the_slab_Å": {"Ni1–Al(s)": [2.34, 2.36, 2.36, 2.38], "Cl2–Al(s)": [2.34], "Cl3–Al(s)": [2.28]}, "own_bonds_Å": {"Ni1–Cl2": 2.29}, "bader_charge_e": -2.99, "bader_charges_e": {"Ni1": -1.46, "Cl2": -0.73, "Cl3": -0.81}, "work_function_eV": {"clean": 3.87, "with_it": 4.5}, "largest_move_of_a_slab_atom_Å": 0.4, "wavenumbers_cm-1": "67i 58 62 109 161 164 199 243 279", "structure_Å": "Ni1 0.00 0.00 1.43; Cl2 1.00 1.74 2.55; Cl3 -1.89 -2.09 2.32; Al(s) 1.54 -1.01 -0.04; Al(s) -1.58 0.87 -0.09; Al(s) 1.05 1.70 0.21; Al(s) -1.05 -1.76 0.22"}}, "doubts": ["Some of these results are doubtful; see the notes after them."], "notes_on_the_results": {"doubts": ["On PET-MAD the molecule broke as it landed in 14 of 112 tries, so it probably also has a faster way to split than this one."]}, "run_times": ["a search for a fragment's poses with the learned potential PET-MAD (93 atoms): 811 s on 16 vCPUs (Intel Xeon).", "a search for a step's saddles with the learned potential PET-MAD (93 atoms): 328 s on 16 vCPUs (AMD EPYC).", "rev-vdW-DF2 search for a saddle and its ends in our DFT code, with the learned potential PET-MAD choosing the steps (93 atoms): 678 s on 16 vCPUs (Intel Xeon).", "rev-vdW-DF2 relaxation of a slab in our DFT code (90 atoms): 31 s on 16 vCPUs (AMD EPYC).", "rev-vdW-DF2 single point on a slab in our DFT code, with a search for lower electronic states, 3 runs (90 to 93 atoms): 43 to 650 s each on 16 vCPUs (AMD EPYC, Intel Xeon).", "r²SCAN+rVV10 single point on a slab in our DFT code, with a search for lower electronic states, 2 runs (90 to 93 atoms): 135 to 450 s each on 16 vCPUs (AMD EPYC, Intel Xeon).", "optB88-vdW single point on a slab in our DFT code, with a search for lower electronic states, 2 runs (90 to 93 atoms): 32 to 115 s each on 16 vCPUs (AMD EPYC, Intel Xeon).", "RPBE single point on a slab in our DFT code, with a search for lower electronic states, 2 runs (90 to 93 atoms): 39 to 42 s each on 16 vCPUs (AMD EPYC).", "searches for saddles and their ends with a learned potential, and not DFT (93 atoms): 22 s on one shared H100.", "rev-vdW-DF2 force constants of an adsorbate by finite differences in our DFT code (93 atoms): 228 s on 16 vCPUs (AMD EPYC)."]}